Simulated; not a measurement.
{"formula": "MgIr3P2", "space_group": "C2/m", "property": "relaxed structure and formation energy", "method": {"name": "r²SCAN", "program": "our DFT code", "known_error": "On compounds other than oxides and halides in our tests, it missed measured formation enthalpies by 0.06 eV per atom and volumes by 1.6% on average. Its competing phases and elements may have used any of our builds. Put on one zero, their energies agreed within 0.13 meV per atom in nine of ten, but about one magnetic run in fifty ended in another state."}, "notes": ["A learned potential took the relaxation's first steps, and DFT finished it. No distortion of lower symmetry was looked for, except any that an order of spins or orbitals brings, so the crystal may be unstable against one.", "The values with spin–orbit coupling rest on a further run, with no atom moved. All the others leave it out. In our tests on six compounds, our DFT code and VASP differed by 0.01 eV per atom on average in the coupling's effect on the formation energy.", "The hull is built from a list of measured and predicted phases of these elements, in the same method. Most of those were relaxed by a learned potential and then loosely by DFT, which in a few left the potential's cell as it was.", "In our tests the cohesive energies of 22 transition metals missed by 0.4 eV per atom on average, and a compound carries its elements' errors in proportion.", "The states at the Fermi level are averaged over about 0.1 eV.", "A label such as Mg1 counts that element's sites, in the structure's order.", "The formation energy is relative to hcp Mg, fcc Ir and black P (measured enthalpies usually start from red P or else from white P, which lies higher).", "Our list of phases has no other structure of this formula, so none was compared."], "structure": {"cell": {"a": 15.489, "b": 3.875, "c": 9.419, "beta": 105.83}, "sites": [["Mg", "2a", 0, 0, 0], ["Mg", "4i", 0.1679, 0, 0.7194], ["Ir", "2d", 0, 0.5, 0.5], ["Ir", "4i", 0.0222, 0, 0.2992], ["Ir", "4i", 0.2159, 0, 0.3997], ["Ir", "4i", 0.3172, 0, 0.0569], ["Ir", "4i", 0.3754, 0, 0.7959], ["P", "4i", 0.1917, 0, 0.1356], ["P", "4i", 0.3619, 0, 0.5436], ["P", "4i", 0.4508, 0, 0.2213]], "relaxed_in": "r²SCAN", "before_relaxation": {"source": "a calculated one from the Alexandria database", "space_group": "C2/m", "cell": {"a": 15.598, "b": 3.915, "c": 9.458, "beta": 105.76}, "sites": [["Mg", "2a", 0, 0, 0], ["Mg", "4i", 0.1697, 0, 0.721], ["Ir", "2d", 0, 0.5, 0.5], ["Ir", "4i", 0.0217, 0, 0.2996], ["Ir", "4i", 0.2146, 0, 0.3999], ["Ir", "4i", 0.3167, 0, 0.0566], ["Ir", "4i", 0.3766, 0, 0.7967], ["P", "4i", 0.1898, 0, 0.1331], ["P", "4i", 0.3617, 0, 0.543], ["P", "4i", 0.4508, 0, 0.2217]]}}, "values": {"formation_energy_eV_per_atom": -0.562, "energy_above_hull_meV_per_atom": 61, "cohesive_energy_eV_per_atom": 5.54, "band_gap_eV": 0.0, "states_at_fermi_level_per_eV_per_atom": 0.24, "unenhanced_sommerfeld_coefficient_mJ_per_K2_per_mol_of_atoms": 0.57, "density_g_per_cm3": 12.14, "volume_Å3_per_atom": 15.11, "magnetic_order": "none", "formation_energy_with_spin_orbit_eV_per_atom": -0.536, "band_gap_with_spin_orbit_eV": 0.0, "states_at_fermi_level_with_spin_orbit_per_eV_per_atom": 0.25, "dimensions_of_bonding": 3, "is_polar": false, "nearest_neighbours_Å": {"Ir–P": 2.22, "Mg–Ir": 2.74}, "neighbours": {"Mg1": "6 Ir (2 at 2.74 and 4 at 3.02 Å) and 6 P (2 at 2.89 and 4 at 3.09 Å) [MgP₆ octahedron, angles 78 to 102°]", "Mg2": "10 Ir at 2.83 to 3.44 Å and 6 P (2 at 2.83, 2 at 2.95 and 2 at 3.08 Å) [MgP₆ trigonal prism]", "Ir1": "4 P (2 at 2.29 and 2 at 2.53 Å) and 4 Ir at 2.79 Å", "Ir2": "4 P (2 at 2.25 and 2 at 2.78 Å, the nearest two 119° apart), 2 Mg at 2.74 and 2.90 Å and 5 Ir (2 at 2.79, 2 at 2.80 and 1 at 2.89 Å)", "Ir3": "4 P (1 at 2.30, 1 at 2.41 and 2 at 2.42 Å), 5 Ir (2 at 2.71, 2 at 2.78 and 1 at 2.89 Å) and 3 Mg (2 at 3.06 and 1 at 3.29 Å) [IrP₄ tetrahedron, angles 106 to 117°]", "Ir4": "4 P (1 at 2.22, 1 at 2.26 and 2 at 2.63 Å, the nearest two 119° apart), 2 Mg at 2.83 Å and 3 Ir (2 at 2.83 and 1 at 2.84 Å) [IrP₄ tetrahedron, uneven bonds, angles 95 to 119°]", "Ir5": "4 P (1 at 2.33, 2 at 2.37 and 1 at 2.74 Å), 5 Ir (2 at 2.78, 2 at 2.80 and 1 at 2.84 Å) and 3 Mg (2 at 3.02 and 1 at 3.10 Å)", "P1": "6 Ir at 2.26 to 2.63 Å and 3 Mg (1 at 2.89 and 2 at 2.95 Å)", "P2": "7 Ir (5 at 2.29 to 2.42 and 2 at 2.78 Å) and 2 Mg at 3.08 Å", "P3": "5 Ir (3 at 2.22 to 2.25 and 2 at 2.53 to 2.74 Å) and 4 Mg (2 at 2.83 and 2 at 3.09 Å)"}, "shortest_distances_of_other_pairs_Å": {"Mg–Mg": 3.87}, "lowest_mixture_of_other_formulas": [{"formula": "Mg4Ir7P6", "space_group": "Im-3m", "share_of_atoms": 0.667, "formation_energy_eV_per_atom": -0.708, "structure_is_by_analogy": true}, {"formula": "Ir2P", "space_group": "Fm-3m", "share_of_atoms": 0.294, "formation_energy_eV_per_atom": -0.475, "structure_is_from": "the Materials Project"}, {"formula": "MgIr3", "space_group": "Imm2", "share_of_atoms": 0.039, "formation_energy_eV_per_atom": -0.28, "structure_is_by_analogy": true}], "energy_above_that_mixture_meV_per_atom": 61}, "notes_on_the_results": {"notes": ["Through its 6 P, Mg1 shares edges with 4 Mg and 10 Ir, and corners with 8 Mg (Mg–P–Mg 138 to 149°) and 12 Ir. Through its 6 P, Mg2 shares faces with 2 Mg, edges with 1 Mg and 11 Ir, and corners with 4 Mg (Mg–P–Mg 138 to 149°) and 14 Ir. Through its 4 P, each Ir shares edges with 3 to 5 Mg and 3 to 7 Ir, and corners with 3 to 6 Mg and 6 to 13 Ir (Ir–P–Ir 95 to 148°).", "No lower state came from starting with parallel spins."]}, "run_times": {"relaxation_and_ground_state": ["The learned potential PET-MAD, first guess at the structure, which DFT may not use (18 atoms): 16 s on 4 vCPUs (Intel Xeon).", "Our DFT code, r²SCAN single point (18 atoms, 36 k-points, spin-polarised): 33 s on 4 vCPUs (Intel Xeon).", "Our DFT code, r²SCAN single point, 4 runs (18 atoms): from 4 s (120 k-points, light settings) to 30 s (400 k-points) on 16 vCPUs, summing to 48 s.", "Our DFT code, r²SCAN relaxation (18 atoms, 144 k-points, 9 steps): 14 s on 16 vCPUs (AMD EPYC).", "Our DFT code, r²SCAN single point with band energies (18 atoms, 200 k-points, bands at 277 k-points): 15 s on 16 vCPUs (AMD EPYC).", "Our DFT code, r²SCAN single point with density of states (18 atoms, 81 k-points, 648-point k-mesh for the density of states): 28 s on 16 vCPUs (Intel Xeon).", "Our DFT code, r²SCAN+SOC single point with density of states (18 atoms, 81 k-points, 648-point k-mesh for the density of states): 2.4 min on 16 vCPUs (Intel Xeon).", "Together these used 70 vCPU-minutes."]}}